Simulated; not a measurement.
{"formula": "Zr2MoAl3", "space_group": "R-3m", "property": "optical response and colour of a metal", "method": {"name": "r²SCAN", "program": "dft", "known_error": "In our tests on 21 metals, its reflectance near 633 nm missed the measured one by 4 percentage points in the median, but by 19 to 28 in copper, TiN and AuAl₂, and in an earlier test by 38 in VN."}, "notes": ["The spectrum is that of independent particles, without local fields or spin–orbit coupling. The free electrons' damping isn't calculated, but taken as 0.1 eV. The transitions between bands are smeared by 0.1 eV, and their lifetimes, which would smooth peaks and dips, are left out.", "A reflectance is a flat surface's at normal incidence, and the colour is that of its mirror reflection in daylight. They and ε are means over polarisations. The film is free-standing and has that mean ε, and the sunlight is AM1.5G. The sphere is far smaller than the wavelength, and a value for a range is a mean over photon energy. The dip is the lowest clear local minimum from 390 to 750 nm, and its place is only rough.", "These are the figures of the magnetic order that is given, and can change much with that order. The plasma energy and colour can be far off if the moments are false.", "The lowest plasmon is taken as the first energy at which ε₁ rises through zero with an ε₂ under 2, or under 5 if that zero is sharp. The strongest peak of energy loss can lie far higher. Over 8 eV ε₁ often grazes zero, so the plasmon can be many eV wide, and another zero could have counted. Its energy hasn't been tested against measurement."], "caution": "The crystal's structure or ground state is in some doubt; see the notes after the results.", "values": {"unscreened_plasma_energy_of_free_electrons_eV": 3.58, "least_unscreened_plasma_energy_over_polarisations_eV": 3.0, "polarisation_of_plasmon_and_onset": "along c", "lowest_plasmon_eV": 16.95, "interband_onset_eV": null, "reflectance_percent": {"450 nm": 51, "550 nm": 50, "633 nm": 55, "650 nm": 56}, "permittivity_at_633_nm": {"ε1": -1.4, "ε2": 20}, "dip_in_reflectance": {"wavelength_nm": 500, "reflectance_percent": 48}, "interband_ε2": {"0.5 eV": 63, "0.75 eV": 60, "1 eV": 34, "1.25 eV": 31, "1.5 eV": 24, "2 eV": 19, "3 eV": 15, "5 eV": 9.0}, "plasmonic_quality_−ε1/ε2_at_633_nm": 0.07, "colour_CIELAB": {"L*": 77, "a*": 4, "b*": 0, "C*": 4}, "sunlight_absorbed_by_an_opaque_piece_percent": 42, "daylight_through_a_10_nm_film_percent": 26, "width_of_hyperbolic_range_eV": 0.0, "absorption_of_a_small_sphere_in_water_um2_per_um3": {"400 to 700 nm": 15, "700 to 1350 nm": 5.2}, "mean_interband_ε2_from_800_to_2500_nm": 41}, "structure": {"cell": {"a": 5.321, "c": 13.128}, "sites": [["Zr", "6c", 0, 0, 0.3718], ["Mo", "3a", 0, 0, 0], ["Al", "9d", 0.5, 0, 0.5]], "relaxed_in": "r²SCAN", "starting_structure": "a calculated one from the Alexandria database"}, "ground_state": {"method": "r²SCAN", "program": "dft", "energy_above_hull_meV_per_atom": 22, "magnetic_order": "ferromagnetic", "kind_of_order_is_decided_in_this_method": false}, "notes_on_the_results": {"notes": ["The free electrons' plasma energy is 3.58 eV (3.0 across c and 4.5 along c). The plasmon is given for light polarised along c, where the crystal conducts best. That polarisation's ε₁ first rises through zero at 1.13 eV, but with an ε₂ of 31 that is too damped to count as a plasmon. The lowest zero that is sharp, or has little loss, is the plasmon at 16.95 eV.", "Up to 8 eV, the mean ε₂ of the transitions between bands has local peaks of 10 at 5.3 eV and 11 at 6.5 eV. For light polarised along c, the ε₂ of the transitions between bands is already over 1 at 0.3 eV, the lowest energy that is looked at, so no onset is given. A clear window, in which it stays under 1 just above the plasmon, is looked for only where the plasmon lies under 5 eV.", "The absorption of a small sphere of it in water has no strong, clear peak between 0.5 and 5 eV, but rises to 44 μm² per μm³ by 5 eV. The sphere's plasmon needs ε₁ near −3.5 and a small ε₂.", "From 5.57 eV to 6.37 eV, ε₁ is negative for one polarisation and positive for another, and that is the widest of several such stretches. But to count as hyperbolic it has to be larger in size than ε₂ in both, and no such range is 0.05 eV wide. Within that stretch it comes nearest at 5.69 eV, where ε is 1.0 + 7.7i across c and −1.1 + 8.2i along c.", "The remaining notes are on the crystal's structure and ground state.", "The magnetic order is undecided, since the lowest states are too close to rank with confidence. DFT often gives a metal weak moments that the real one lacks, so this one's may not be real."]}, "run_times": {"this_property": ["r²SCAN single point with independent-particle optics (6 atoms, 1,024 k-points, 73 bands, k·p interpolation between the k-points, spin-polarised): 1.7 min on 4 vCPUs (AMD EPYC)."]}}